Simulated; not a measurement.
{"material": "amorphous Al₅₈Si₃₆Zr₆ oxide", "family": "silicate glasses and oxynitrides", "design": {"base": "Al", "second": "Si", "second_percent": 36, "third": "Zr", "third_percent": 6, "fourth": null, "fourth_percent": 0, "nitrogen": 0}, "nominal_atomic_percent": {"Al": 21.4, "O": 63.1, "Si": 13.28, "Zr": 2.21}, "method": "One cell of this glass, which learned potentials quenched from the melt and DFT then relaxed. One cell's values scatter about the glass's. Springs kept the hot anions from pairing. So fast a quench leaves more disorder than a real glass has, and the composition may really crystallise or unmix. VASP then calculated the cells in r²SCAN+rVV10 at one k-point, without spin. A cell counts as relaxed if no force is over 0.15 eV/Å. A learned potential proposes how the ions follow a strain or a field, and directions in which it slides are pinned. That can leave one cell's modulus a fifth too high. The moduli are Voigt's averages, an upper bound. Neighbours are counted within 1.32 times the cation's usual distance to its three nearest anions, and their means are over the cations. The mean bond length averages each kind of bond's median. The formation energy is from the elements' crystals and molecules, whose runs had their own cutoff and k-meshes, with no correction. The electrons' responses are plain r²SCAN's. The spectrum is of independent electrons on a finer mesh, with the empty bands raised by HSE06's shift. Tauc's line is fitted where α is 30,000 to 200,000 per cm, and no gap is given where it ends well below the cells' lowest transitions. The index is at 633 nm, from ε∞ in a finite field, with that spectrum's dispersion.", "check_against_measurements": {"summary": "Against measurements on dense films and bulk glasses of oxides and oxynitrides, this method's mean error, and its root-mean-square error in a change, were: density 1% low and 5% (45 cases); Young's modulus 18% low and 21% (29 cases); index 1% high and 3% (34 cases); dielectric constant κ 3% low and 37% (76 cases); Tauc gap 13% low and 23% (31 cases, and 1 with no value). Over amorphous materials of all sorts, they were 1% high and 2% for 50 bond lengths, and 1% high and 13% for 53 coordination numbers. No formation energy or thermal conductivity was compared.", "properties": {"density": {"bar": "met", "least_change_taken_as_resolved": "12%"}, "Young's modulus": {"bar": "missed, with an error in a change of 21% (23% among films), against a bar of 11% and 64% for predicting no change", "least_change_taken_as_resolved": "26%"}, "refractive index": {"bar": "missed, with an error in a change of 4.1% among films, against a bar of 3.5% and 19% for predicting no change", "least_change_taken_as_resolved": "7%"}, "dielectric constant κ": {"bar": "missed, with an error in a change of 37% (45% among films), against a bar of 15% and 90% for predicting no change", "least_change_taken_as_resolved": "57%"}, "Tauc gap": {"bar": "missed, with an error in a change of 23%, against a bar of 9% and 39% for predicting no change", "least_change_taken_as_resolved": "26%"}, "mean bond length": {"bar": "missed, with an error in a change of 2.7% among films, against a bar of 2% and 22% for predicting no change", "least_change_taken_as_resolved": "4%"}, "mean coordination number": {"bar": "missed, with an error in a change of 13% (15% among films), against a bar of 10% and 69% for predicting no change", "least_change_taken_as_resolved": "17%"}}}, "atoms_in_the_cell": {"Al": 22, "O": 65, "Si": 14, "Zr": 2}, "density_g_per_cm3": 3.033, "youngs_modulus_gpa": 131.872, "mean_coordination": 4.395, "mean_bond_length_angstrom": 1.766, "formation_energy_ev_per_atom": -3.103, "bulk_modulus_gpa": 98.615, "shear_modulus_gpa": 51.628, "failures": [], "structure_from_the_learned_potential": {"cubic_cell_side_angstrom": 10.692, "positions_angstrom": {"Al": [[3.441, 0.274, 0.037], [0.745, 9.933, 9.838], [3.248, 9.019, 8.227], [3.306, 1.026, 3.101], [4.643, 5.448, 9.983], [4.357, 2.957, 1.09], [0.776, 4.739, 5.768], [0.966, 7.621, 4.641], [6.637, 0.86, 9.993], [10.35, 6.665, 7.407], [9.028, 8.55, 3.409], [5.644, 4.087, 3.108], [5.223, 1.556, 4.848], [0.938, 2.198, 9.667], [2.377, 3.966, 3.3], [1.267, 9.558, 2.136], [3.937, 2.301, 8.892], [4.15, 3.942, 5.934], [1.681, 1.735, 5.091], [8.161, 4.942, 6.13], [0.571, 9.695, 6.766], [1.965, 6.323, 0.943]], "O": [[3.468, 1.401, 4.93], [9.483, 9.926, 7.277], [2.663, 7.715, 4.478], [4.468, 9.783, 1.017], [8.43, 10.156, 2.843], [2.758, 9.998, 3.22], [9.86, 5.325, 6.368], [4.12, 2.871, 7.285], [8.959, 1.929, 2.003], [3.505, 1.505, 1.386], [7.237, 8.05, 3.11], [7.069, 2.538, 9.951], [6.155, 0.642, 5.926], [1.312, 5.7, 7.291], [3.462, 8.755, 9.921], [4.834, 9.264, 4.917], [7.627, 4.895, 7.793], [5.368, 3.327, 4.686], [4.366, 10.098, 7.455], [6.365, 5.088, 10.39], [3.924, 6.565, 0.521], [4.117, 3.668, 10.216], [1.507, 9.528, 8.272], [7.429, 6.161, 5.124], [1.878, 2.259, 3.354], [4.567, 8.14, 2.585], [1.097, 0.283, 5.809], [10.447, 8.673, 10.461], [10.132, 4.148, 2.664], [9.261, 1.826, 7.148], [5.469, 6.664, 8.655], [10.494, 0.748, 9.202], [0.213, 2.853, 0.395], [5.25, 0.773, 3.233], [0.21, 0.218, 2.496], [4.77, 5.542, 6.207], [8.874, 8.741, 5.122], [8.56, 4.135, 0.682], [2.503, 1.381, 9.513], [1.665, 5.694, 10.074], [9.103, 6.565, 3.095], [4.884, 1.022, 9.754], [1.744, 10.353, 0.509], [3.432, 7.642, 7.217], [7.785, 0.247, 8.844], [2.21, 8.037, 1.453], [1.388, 3.497, 8.587], [8.653, 7.509, 7.499], [6.749, 9.018, 6.802], [2.513, 4.218, 5.105], [3.959, 3.976, 2.507], [3.516, 5.317, 8.487], [0.441, 7.986, 6.301], [8.26, 7.162, 0.037], [0.189, 8.471, 3.273], [8.325, 3.426, 5.286], [10.683, 6.479, 1.174], [6.873, 10.639, 0.758], [1.649, 5.258, 2.323], [0.336, 2.964, 5.582], [9.436, 1.191, 4.506], [10.022, 6.359, 9.153], [0.51, 5.926, 4.321], [6.555, 5.468, 2.777], [6.094, 3.194, 1.563]], "Si": [[3.706, 8.726, 3.863], [3.772, 8.262, 0.843], [9.475, 0.714, 2.945], [9.856, 7.182, 10.564], [1.867, 5.017, 8.668], [10.577, 5.706, 2.728], [7.475, 6.486, 3.566], [7.058, 3.723, 0.288], [9.445, 2.352, 5.613], [9.714, 3.22, 1.386], [5.47, 9.931, 6.316], [8.325, 8.797, 6.582], [4.335, 6.387, 7.466], [9.155, 0.616, 8.187]], "Zr": [[6.211, 9.848, 2.323], [7.518, 6.368, 8.975]]}}, "structure_relaxed_by_dft": {"cubic_cell_side_angstrom": 10.655, "positions_angstrom": {"Al": [[3.432, 0.262, 0.03], [0.727, 9.908, 9.819], [3.226, 9.005, 8.206], [3.298, 1.019, 3.087], [4.628, 5.423, 9.938], [4.345, 2.931, 1.072], [0.766, 4.721, 5.757], [0.965, 7.59, 4.631], [6.617, 0.855, 9.948], [10.308, 6.642, 7.386], [9.001, 8.514, 3.39], [5.637, 4.054, 3.081], [5.215, 1.555, 4.831], [0.932, 2.187, 9.625], [2.377, 3.951, 3.29], [1.266, 9.52, 2.13], [3.926, 2.284, 8.848], [4.143, 3.941, 5.908], [1.684, 1.735, 5.083], [8.11, 4.923, 6.119], [0.571, 9.661, 6.747], [1.962, 6.302, 0.941]], "O": [[3.463, 1.394, 4.916], [9.453, 9.895, 7.249], [2.661, 7.667, 4.467], [4.469, 9.755, 1.023], [8.407, 10.111, 2.82], [2.756, 9.951, 3.21], [9.809, 5.298, 6.358], [4.12, 2.864, 7.25], [8.922, 1.92, 1.991], [3.485, 1.489, 1.377], [7.204, 8.022, 3.099], [7.079, 2.526, 9.886], [6.157, 0.637, 5.901], [1.305, 5.689, 7.263], [3.468, 8.74, 9.891], [4.828, 9.224, 4.899], [7.573, 4.883, 7.78], [5.356, 3.323, 4.668], [4.34, 10.079, 7.426], [6.341, 5.072, 10.349], [3.909, 6.537, 0.514], [4.102, 3.646, 10.164], [1.485, 9.496, 8.26], [7.388, 6.145, 5.114], [1.874, 2.252, 3.345], [4.554, 8.089, 2.57], [1.103, 0.281, 5.789], [10.394, 8.654, 10.449], [10.097, 4.125, 2.674], [9.22, 1.833, 7.132], [5.44, 6.669, 8.625], [10.438, 0.749, 9.187], [0.238, 2.849, 0.402], [5.24, 0.785, 3.213], [0.223, 0.22, 2.505], [4.76, 5.542, 6.173], [8.838, 8.725, 5.094], [8.547, 4.133, 0.668], [2.491, 1.365, 9.461], [1.657, 5.681, 10.036], [9.071, 6.546, 3.087], [4.87, 1.022, 9.725], [1.741, 10.316, 0.514], [3.39, 7.629, 7.191], [7.73, 0.21, 8.785], [2.201, 8.01, 1.448], [1.369, 3.481, 8.539], [8.627, 7.483, 7.468], [6.716, 8.969, 6.791], [2.505, 4.201, 5.093], [3.953, 3.95, 2.489], [3.506, 5.301, 8.447], [0.435, 7.956, 6.285], [8.206, 7.144, 0.067], [0.196, 8.429, 3.256], [8.271, 3.416, 5.263], [10.643, 6.452, 1.176], [6.88, 10.595, 0.736], [1.647, 5.245, 2.324], [0.329, 2.953, 5.559], [9.377, 1.176, 4.499], [9.975, 6.349, 9.132], [0.503, 5.899, 4.32], [6.541, 5.437, 2.748], [6.084, 3.163, 1.537]], "Si": [[3.701, 8.681, 3.848], [3.774, 8.229, 0.851], [9.443, 0.71, 2.937], [9.805, 7.16, 10.549], [1.861, 4.997, 8.633], [10.545, 5.686, 2.728], [7.44, 6.462, 3.553], [7.049, 3.71, 0.267], [9.4, 2.349, 5.593], [9.689, 3.21, 1.386], [5.454, 9.897, 6.297], [8.296, 8.773, 6.556], [4.314, 6.386, 7.43], [9.108, 0.615, 8.159]], "Zr": [[6.202, 9.814, 2.306], [7.481, 6.373, 8.948]]}}, "run_times": ["melt and quench on the learned potential PET-MAD-S 1.6 (with VASP's single points, to correct its pressure), 6 runs (98 to 103 atoms): 4,995 to 6,305 s each on 4 vCPUs (AMD EPYC).", "r²SCAN+rVV10 relaxation in VASP, 6 runs (98 to 103 atoms): 166 to 470 s each on 16 vCPUs (AMD EPYC, Intel Xeon).", "r²SCAN response to a field in VASP, 4 runs (98 to 103 atoms): 455 to 1,171 s each on 16 vCPUs (AMD EPYC, Intel Xeon).", "r²SCAN response to a field in VASP (again, by damped steps, as the Born charges had missed their sum rule) (103 atoms): 1,535 s on 16 vCPUs (AMD EPYC).", "r²SCAN+rVV10 force constants in VASP, 4 runs (98 to 103 atoms): 218 to 701 s each on 16 vCPUs (AMD EPYC).", "r²SCAN+rVV10 elastic constants in VASP, 6 runs (98 to 103 atoms): 339 to 706 s each on 16 vCPUs (AMD EPYC, Intel Xeon).", "HSE06 levels in VASP, 4 runs (98 to 103 atoms): 73 to 135 s each on 16 vCPUs (AMD EPYC, Intel Xeon).", "r²SCAN optical spectrum in VASP, 4 runs (98 to 103 atoms): 193 to 466 s each on 16 vCPUs (AMD EPYC, Intel Xeon)."]}